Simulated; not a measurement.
{"formula": "Rb2S", "space_group": "Fm-3m", "property": "the cohesive energy, and the share of it that comes from correlation", "method": {"name": "AFQMC on cohesion, starting from the crystal as relaxed in r²SCAN+rVV10", "program": "Our DFT code; VASP 6.6.1", "as_run": ["Our DFT code calculated the energy by auxiliary-field quantum Monte Carlo (AFQMC) for the structure that r²SCAN+rVV10 relaxed, in a supercell of 12 atoms at one k-point, with a basis made from PBEsol's orbitals. VASP carried it to the infinite crystal by the random-phase approximation (RPA) on Hartree–Fock orbitals."], "by_quantity": ["cohesive energy: AFQMC"], "in_general": "Auxiliary-field quantum Monte Carlo (AFQMC), without a constraint, in a supercell of up to 168 electrons, carried to the infinite crystal by Hartree–Fock and the random-phase approximation (RPA). It leaves out vibrations and spin–orbit coupling. Our DFT code does the random walk, with harder atomic datasets than a ground state's, at their own cutoff. VASP gives Hartree–Fock and the RPA. Our own scripts choose the supercells, extrapolate in the basis and the k-mesh, and add the parts.", "caveats": ["The error is judged from tests against measurements, the walk's noise and the supercell's shape."]}, "notes": ["Our DFT code calculated the energy by auxiliary-field quantum Monte Carlo (AFQMC) for the structure that r²SCAN+rVV10 relaxed, in a supercell of 12 atoms at one k-point, with a basis made from PBEsol's orbitals. VASP carried it to the infinite crystal by the random-phase approximation (RPA) on Hartree–Fock orbitals.", "The error is judged from tests against measurements, the walk's noise and the supercell's shape. Much of it cancels between two forms of one formula, whose corrections have differed by about 0.02 eV per atom in our runs. The walk had 260 orbitals, and was carried to a complete basis by walking with more for each electron in a cell of 3 atoms."], "caution": "Some of these results are doubtful; see the notes after them.", "structure": {"cell": {"a": 7.707}, "sites": [["Rb", "8c", 0.25, 0.25, 0.25], ["S", "4a", 0, 0, 0]], "relaxed_in": "r²SCAN+rVV10", "starting_structure": "a measured one from the Crystallography Open Database"}, "values": {"cohesive_energy_by_AFQMC_in_eV_per_atom": 2.77, "correction_by_AFQMC_to_the_cohesive_energy_in_eV_per_atom": -0.04, "share_of_the_cohesive_energy_that_comes_from_correlation_in_%": 39}, "notes_on_the_results": {"notes": ["Cohesive energy by AFQMC: 2.77 ± 0.06 eV per atom, from free atoms that are calculated in the same way, without zero-point motion.", "r²SCAN+rVV10 itself gives 2.81 eV per atom, so the correction by AFQMC is −0.04 ± 0.06.", "That correction is no more than its error, so it doesn't settle whether the two methods disagree.", "On the same structure, Hartree–Fock gives 1.70 eV per atom, and with the RPA's correlation on its orbitals it gives 2.56. The walk adds 0.21 to that, since the RPA overstates the free atoms' correlation more than the crystal's. So correlation gives 39 ± 1% of the cohesive energy."], "on_the_method": {"uncertainty_of_the_calculation": {"cohesive energy": "0.06 eV per atom"}}}, "run_times": {"this_calculation": ["Our DFT code, PBEsol ground state (3 atoms, 36 k-points): 1 s on 4 vCPUs (AMD EPYC).", "Our DFT code, free-projection AFQMC energy with its PBEsol orbitals (12 atoms, 1 k-point, 80 correlated electrons, 260 orbitals, statistical error of 0.8 meV per atom): 11 min on 32 vCPUs (AMD EPYC).", "Our DFT code, free-projection AFQMC energy with its PBEsol orbitals, 3 runs (3 atoms, 1 k-point, 20 correlated electrons): from 46 s (65 orbitals, statistical error of 1.0 meV per atom) to 5.2 min (230 orbitals, statistical error of 1.2 meV per atom) on 16 vCPUs, summing to 7.0 min."]}}